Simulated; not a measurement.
{"material": "amorphous Nd₀.₆Sc₀.₄O₁.₅ on 4H-SiC", "family": "amorphous insulators on GaN and silicon carbide", "design": {"channel": "4H-SiC", "host": "Nd", "guest": "Sc", "share": 0.4, "nitrogen": 0}, "what": "one cell of amorphous Nd₀.₆Sc₀.₄O₁.₅", "formula": "Nd24Sc16O60", "method": "Quenched from the melt with the learned potential PET-MAD, which also gave the vibrations, and relaxed with its cell in r²SCAN (our DFT code). The gap with vibrations is from one snapshot, so its difference from the gap at rest is noisy. A gap is at Γ. It passes over one filled level for every 20 anions, and up to as many empty ones that are spread over fewer than ten atoms. The optical permittivity is from r²SCAN in VASP.", "check_against_measurements": {"summary": "Barriers for holes were compared with 18 photoemission values from three groups, mostly of simple oxides on GaN. A change of insulator within one group's values was 0.63 eV off, against 1.03 eV for predicting no change, but among the metal oxides alone it was hardly better than predicting no change. Barriers for electrons failed the same check (1.6 eV off, no better than no change), and oxynitrides, the interface's own dipole and the other properties are unchecked.", "properties": {"barrier for holes": {"bar": "missed, with an error in a change of 0.63 eV, where 0.5 was allowed and predicting no change gives 1.03", "least_change_taken_as_resolved": "0.65 eV"}}, "failed": {"barrier for electrons": "an error in a change of 1.63 eV, against a bar of 0.50 and 1.60 for predicting no change"}}, "known_limit": "Against 12 measured cases on GaN and SiC, ten of this method's conduction edges were within about 0.8 eV, as often high as low. MgO's was about 3 eV too low, and that of an oxide of Al and Ti 1.5 eV too high. So a change in the barrier for electrons between insulators was no better than predicting none. Where our DFT code holds a lanthanide's 4f shell in the core, it uses pslibrary's PAW files with an added f projector. That projector was set by agreement with VASP, so a repeat in VASP isn't wholly independent.", "caveats": ["The learned potential treated Nd as La. DFT has Nd with its 4f shell in the core, so the edges leave out any 4f levels.", "By our own rule, a cell is partly crystallised if its cations' strongest Bragg peak is over half a perfect crystal's. Glassy ones have 0.15 to 0.4 of it, and some lie between.", "The hybrid's gaps of these glasses can miss those of real films by about 2 eV either way. Silica's is 9.9 eV against a measured 8.9 (Afanas'ev and Stesmans, 2000), and MgO's barriers on GaN are 2.3 eV for holes and 0.1 for electrons, against a measured 1.2 and 2.8 (Supardan and colleagues, 2019)."], "quench_ps": 14.7, "partly_crystallised": false, "density_g_cm3": 5.864, "optical_permittivity_zz": 4.267, "gap_ev": {"r2scan": 4.054, "hse06": 5.072, "dielectric_dependent_pbe0": 5.678, "dielectric_dependent_pbe0_with_vibrations": 5.359}, "cations": {"Nd": {"anions_around": 6.625, "median_bond_angstrom": 2.427}, "Sc": {"anions_around": 5.875, "median_bond_angstrom": 2.117}}, "largest_force_left_ev_angstrom": 0.049, "structure_from_learned_potential": {"lattice_angstrom": [[11.564, 0.0, 0.0], [0.0, 11.564, 0.0], [0.0, 0.0, 11.564]], "sites_fractional": [["O", 0.5857, 0.4714, 0.7933], ["Nd", 0.9332, 0.8948, 0.6036], ["Nd", 0.7061, 0.8252, 0.1574], ["Nd", 0.6773, 0.5343, 0.1924], ["O", 0.6372, 0.8593, 0.9653], ["O", 0.3667, 0.0089, 0.9508], ["O", 0.5345, 0.7149, 0.1815], ["Nd", 0.4385, 0.0101, 0.3566], ["Nd", 0.8055, 0.3065, 0.3866], ["Sc", 0.1187, 0.6912, 0.5571], ["O", 0.509, 0.2307, 0.0571], ["O", 0.0494, 0.7745, 0.7154], ["Nd", 0.5717, 0.196, 0.6211], ["Sc", 0.1741, 0.6979, 0.8156], ["O", 0.3009, 0.3863, 0.0546], ["O", 0.2779, 0.547, 0.8491], ["O", 0.1522, 0.8572, 0.5136], ["O", 0.6295, 0.108, 0.407], ["Nd", 0.639, 0.3327, 0.9389], ["O", 0.5805, 0.5714, 0.3715], ["Sc", 0.9252, 0.6433, 0.7494], ["Nd", 0.5912, 0.8784, 0.6189], ["O", 0.8325, 0.5539, 0.6182], ["O", 0.3651, 0.4519, 0.3036], ["O", 0.7487, 0.155, 0.9929], ["Sc", 0.5126, 0.4191, 0.4331], ["O", 0.0676, 0.5476, 0.6601], ["Sc", 0.3142, 0.8706, 0.6048], ["O", 0.7553, 0.2802, 0.7502], ["Nd", 0.6519, 0.1395, 0.1737], ["O", 0.7925, 0.405, 0.0616], ["O", 0.9507, 0.969, 0.0222], ["Sc", 0.4253, 0.017, 0.7902], ["O", 0.6105, 0.0301, 0.7547], ["O", 0.2028, 0.8199, 0.9307], ["O", 0.0351, 0.6186, 0.8947], ["O", 0.1197, 0.5761, 0.414], ["Nd", 0.6672, 0.6744, 0.8739], ["O", 0.247, 0.9966, 0.7193], ["O", 0.861, 0.0996, 0.534], ["O", 0.2557, 0.0615, 0.4109], ["Sc", 0.725, 0.4413, 0.695], ["Nd", 0.2748, 0.1583, 0.6035], ["O", 0.1366, 0.3254, 0.3364], ["Sc", 0.9631, 0.5039, 0.5153], ["O", 0.0209, 0.836, 0.26], ["Nd", 0.4328, 0.839, 0.041], ["O", 0.8642, 0.502, 0.3672], ["O", 0.8243, 0.5283, 0.8428], ["Nd", 0.1308, 0.4131, 0.8303], ["O", 0.1117, 0.1361, 0.124], ["O", 0.5965, 0.34, 0.2805], ["Sc", 0.1535, 0.9183, 0.3559], ["O", 0.2825, 0.6275, 0.1239], ["O", 0.8623, 0.1924, 0.2261], ["O", 0.2632, 0.7068, 0.6555], ["O", 0.7734, 0.653, 0.0466], ["O", 0.7863, 0.7024, 0.29], ["O", 0.6109, 0.6799, 0.6519], ["Nd", 0.239, 0.4191, 0.4868], ["O", 0.8119, 0.7906, 0.7575], ["O", 0.6525, 0.3798, 0.5386], ["O", 0.543, 0.9695, 0.1836], ["O", 0.1528, 0.3106, 0.651], ["O", 0.0707, 0.2075, 0.8696], ["Nd", 0.9371, 0.2416, 0.0413], ["Nd", 0.403, 0.6693, 0.3234], ["Nd", 0.159, 0.4613, 0.1872], ["Sc", 0.1737, 0.168, 0.2878], ["O", 0.4336, 0.8444, 0.734], ["Nd", 0.1018, 0.9988, 0.8782], ["Sc", 0.7735, 0.0195, 0.4119], ["O", 0.9478, 0.706, 0.4933], ["Nd", 0.3068, 0.1817, 0.0235], ["O", 0.4143, 0.2855, 0.5112], ["Nd", 0.4349, 0.6059, 0.7058], ["O", 0.011, 0.6066, 0.16], ["O", 0.942, 0.0212, 0.7597], ["Nd", 0.7706, 0.9858, 0.8802], ["Sc", 0.9518, 0.6722, 0.3135], ["O", 0.4423, 0.028, 0.5773], ["Nd", 0.7261, 0.657, 0.4804], ["O", 0.7944, 0.9797, 0.2445], ["O", 0.7536, 0.872, 0.4943], ["O", 0.9257, 0.3411, 0.5341], ["O", 0.3411, 0.193, 0.2205], ["O", 0.0383, 0.4118, 0.0201], ["O", 0.4674, 0.6736, 0.9244], ["Sc", 0.9571, 0.0169, 0.1962], ["O", 0.4296, 0.8242, 0.4671], ["O", 0.4151, 0.1888, 0.7584], ["O", 0.5259, 0.4687, 0.0706], ["Nd", 0.9409, 0.2136, 0.6828], ["Sc", 0.3795, 0.545, 0.0024], ["Nd", 0.1303, 0.7635, 0.1056], ["O", 0.2763, 0.8574, 0.2413], ["Sc", 0.9078, 0.5401, 0.0066], ["O", 0.045, 0.0518, 0.3382], ["O", 0.3987, 0.5309, 0.5226], ["Sc", 0.4432, 0.3484, 0.1825]]}, "structure_after_r2scan": {"lattice_angstrom": [[10.744, 0.424, -0.011], [0.424, 12.053, -0.394], [-0.011, -0.394, 11.27]], "sites_fractional": [["O", 0.5987, 0.4855, 0.8091], ["Nd", 0.9793, 0.8808, 0.6147], ["Nd", 0.7008, 0.8327, 0.1597], ["Nd", 0.6747, 0.5618, 0.1898], ["O", 0.6152, 0.8731, 0.9693], ["O", 0.3393, 0.0199, 0.9495], ["O", 0.5172, 0.7362, 0.1931], ["Nd", 0.4386, 0.9635, 0.3536], ["Nd", 0.7839, 0.3238, 0.3904], ["Sc", 0.1627, 0.6544, 0.5583], ["O", 0.5164, 0.2365, 0.0315], ["O", 0.0763, 0.7523, 0.7284], ["Nd", 0.5808, 0.2171, 0.6317], ["Sc", 0.2043, 0.6913, 0.8471], ["O", 0.2948, 0.3958, 0.0514], ["O", 0.2725, 0.518, 0.8482], ["O", 0.225, 0.7989, 0.4885], ["O", 0.7788, 0.1625, 0.5039], ["Nd", 0.6406, 0.3502, 0.9407], ["O", 0.5421, 0.5598, 0.3601], ["Sc", 0.9276, 0.6629, 0.752], ["Nd", 0.6402, 0.9266, 0.5978], ["O", 0.7984, 0.5854, 0.6353], ["O", 0.3318, 0.4258, 0.3046], ["O", 0.7895, 0.1274, 0.0137], ["Sc", 0.4775, 0.4182, 0.4244], ["O", 0.0886, 0.5228, 0.64], ["Sc", 0.3827, 0.806, 0.6262], ["O", 0.7546, 0.2809, 0.7616], ["Nd", 0.64, 0.1416, 0.1693], ["O", 0.788, 0.4219, 0.0608], ["O", 0.9518, 0.9197, 0.0225], ["Sc", 0.4439, 0.0168, 0.804], ["O", 0.6331, 0.0566, 0.7534], ["O", 0.2057, 0.8278, 0.9626], ["O", 0.0314, 0.6509, 0.9207], ["O", 0.0871, 0.5522, 0.3963], ["Nd", 0.616, 0.7066, 0.8434], ["O", 0.2916, 0.9698, 0.6983], ["O", 0.0317, 0.0353, 0.5215], ["O", 0.2575, 0.0694, 0.3923], ["Sc", 0.7534, 0.4379, 0.6957], ["Nd", 0.2786, 0.1312, 0.5958], ["O", 0.0997, 0.3083, 0.3057], ["Sc", 0.9372, 0.5207, 0.5214], ["O", 0.0257, 0.8126, 0.3062], ["Nd", 0.4035, 0.8537, 0.0539], ["O", 0.8214, 0.5141, 0.3771], ["O", 0.8902, 0.4984, 0.8215], ["Nd", 0.0993, 0.4129, 0.8082], ["O", 0.0924, 0.1235, 0.0794], ["O", 0.5783, 0.3102, 0.2968], ["Sc", 0.1474, 0.9227, 0.3717], ["O", 0.2548, 0.6271, 0.1415], ["O", 0.8477, 0.2084, 0.2281], ["O", 0.2945, 0.6866, 0.6927], ["O", 0.7452, 0.6609, 0.0265], ["O", 0.7558, 0.719, 0.311], ["O", 0.5344, 0.6634, 0.6476], ["Nd", 0.1948, 0.3876, 0.4773], ["O", 0.8019, 0.8024, 0.7506], ["O", 0.6218, 0.4041, 0.5537], ["O", 0.5373, 0.9804, 0.1867], ["O", 0.131, 0.2746, 0.6299], ["O", 0.0774, 0.2207, 0.8618], ["Nd", 0.9405, 0.2672, 0.0326], ["Nd", 0.3638, 0.6764, 0.3195], ["Nd", 0.1378, 0.4695, 0.1956], ["Sc", 0.1705, 0.157, 0.2529], ["O", 0.5106, 0.863, 0.7425], ["Nd", 0.1168, 0.9945, 0.9014], ["Sc", 0.8746, 0.0376, 0.4041], ["O", 0.958, 0.6962, 0.5282], ["Nd", 0.2945, 0.2114, 0.9732], ["O", 0.3914, 0.3159, 0.5445], ["Nd", 0.4208, 0.5213, 0.6907], ["O", 0.9724, 0.6142, 0.1675], ["O", 0.949, 0.0175, 0.7703], ["Nd", 0.7759, 0.9706, 0.8825], ["Sc", 0.9387, 0.6786, 0.3406], ["O", 0.5017, 0.0644, 0.5277], ["Nd", 0.6657, 0.6531, 0.4869], ["O", 0.7872, 0.9944, 0.2422], ["O", 0.8147, 0.9154, 0.4906], ["O", 0.8937, 0.3692, 0.5698], ["O", 0.3261, 0.2006, 0.1783], ["O", 0.0401, 0.4231, 0.0148], ["O", 0.4194, 0.6839, 0.9285], ["Sc", 0.9254, 0.0496, 0.1467], ["O", 0.4992, 0.8169, 0.4749], ["O", 0.4003, 0.182, 0.7705], ["O", 0.5184, 0.4726, 0.0854], ["Nd", 0.9433, 0.1891, 0.6636], ["Sc", 0.3664, 0.5457, 0.0115], ["Nd", 0.0784, 0.7662, 0.1074], ["O", 0.2805, 0.864, 0.2464], ["Sc", 0.9028, 0.5523, 0.0006], ["O", 0.0362, 0.0371, 0.2863], ["O", 0.3253, 0.5467, 0.5042], ["Sc", 0.4275, 0.3424, 0.1705]]}, "run_times": ["r²SCAN and HSE06 on the channel's crystal in our DFT code (8 atoms): 8 s on 16 vCPUs (Intel Xeon).", "melt, quench and vibrations of the glass with PET-MAD, 6 runs (100 atoms): 854 to 1,808 s each on 4 vCPUs (AMD EPYC, Intel Xeon).", "r²SCAN relaxation of the glass in our DFT code, 6 runs (100 atoms): 264 to 701 s each on 16 vCPUs (AMD EPYC, Intel Xeon).", "levels of the glass in our DFT code, once with HSE06 and twice with dielectric-dependent PBE0, 6 runs (100 atoms): 231 to 474 s each on 16 vCPUs (AMD EPYC, Intel Xeon).", "melt and quench of the insulator on the channel with PET-MAD, 10 runs (275 atoms): 754 to 4,986 s each on 16 vCPUs (AMD EPYC, Intel Xeon).", "r²SCAN relaxation of the stack in our DFT code, 10 runs (371 atoms): 276 to 831 s each on 16 vCPUs (AMD EPYC, Intel Xeon)."]}